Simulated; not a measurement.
{"material": "KNbO₃/Ba₀.₅Sr₀.₅HfO₃ on BaSn₀.₅Ti₀.₅O₃(001)", "family": "junctions of perovskite oxides", "design": {"substrate": "BaSn0.5Ti0.5O3", "face": "001", "first": "KNbO3", "second": "Ba0.5Sr0.5HfO3"}, "junction": "KNbO₃/Ba₀.₅Sr₀.₅HfO₃ on BaSn₀.₅Ti₀.₅O₃(001)", "structure": "perovskite", "substrate": "BaSn₀.₅Ti₀.₅O₃", "face": "(001)", "method": {"program": "dft", "version": "0.2.0 for most permittivities and relaxations of superlattices", "settings": "PAW at 520 eV. Each layer is relaxed in r²SCAN as a strained bulk crystal. Its band edges are those of a dielectric-dependent hybrid, which is PBE0 with its share of exact exchange set once to the inverse of the layer's electronic permittivity in r²SCAN. r²SCAN adds the shifts from a finer k-mesh and from spin–orbit coupling. The potentials at the atoms of an r²SCAN superlattice line up the two layers, whose middles are held while the interfaces relax, and the barriers are the mean of its two interfaces'."}, "check_against_measurements": {"summary": "The barrier for holes was compared with five measured junctions (Schafranek et al., 2011; Treske et al., 2015; Baniecki et al., 2017; Kim et al., 2019; Hoffmann et al., 2026), which are too few for a verdict. Two of the five are photoemission values that their authors think 0.3 and 0.4 eV too small, and two more junctions were left out since laboratories disagree. Its mean error was 0.58 eV in a value, more than the measured values' mean size of 0.34 eV, and 0.43 eV in a change between two junctions, which beats predicting no change (0.73 eV) only through one of the five. Two barriers calculated as 1.1 eV were measured as 0.16 and 0.30 eV, and one calculated as −0.54 eV as 0.15 eV. HSE06, which hadn't been chosen beforehand, did better on the same five, with 0.37 eV in a value and 0.16 eV in a change. The barrier for electrons did worse than predicting no change, with a mean error of 1.2 eV on six junctions, whose values were derived from valence offsets and gaps, or from tunnelling fits that their authors call underestimates (Kim et al., 2017 and 2019; Cho et al., 2021). Alloys and the gaps are unchecked.", "properties": {"barrier for holes": {"bar": "missed, with too few cases, an error in a change of 0.43 eV, against a bar of 0.35 and 0.73 for predicting no change, and an error in a value of 0.58 eV, against a bar of 0.17", "least_change_taken_as_resolved": "0.75 eV"}}, "failed": {"barrier for electrons": "an error in a change of 0.83 eV, against a bar of 0.13 and 0.27 for predicting no change"}}, "warnings": "An alloy is one small ordered cell, the interfaces are undoped, and the atoms don't vibrate. Whether a layer could be grown, or would relax its strain, separate or take another structure, is untested. Each bulk layer keeps a centre of inversion, so a ferroelectric is calculated unpolarised. The superlattice's free planes can polarise. In five junctions with a titanate, barring their moves in the plane changed the r²SCAN line-up by up to 0.05 eV. Relaxed in the DFT code's r²SCAN, eleven alloys' lattice constants lay from 0.1% below to 0.8% above the interpolated ones, so an alloy's strains can be out by that much. Two B cations in equal amounts are in rock-salt order, whose gap may be far from a random alloy's. The layers share an AO plane at one interface and a BO₂ plane at the other, and the barriers are the mean of the two. Those planes leave no charge even where the cations' valences differ, so any electron gas is left out.", "definitions": "The barrier for electrons is the second layer's conduction edge less the first's, and that for holes is the first's valence edge less the second's. Of the four methods, the last is the result, and the only one that the check against measurements speaks of. The substrate only sets the lattice in the plane. Strain is positive under tension, against a lattice that in an alloy is interpolated linearly between calculated ones.", "barriers_from_the_first_layer_into_the_second_eV": {"r²SCAN": {"electrons": 2.46, "holes": 0.192}, "HSE06": {"electrons": 2.577, "holes": 0.207}, "dielectric-dependent hybrid": {"electrons": 2.734, "holes": 0.583}, "that hybrid with spin–orbit coupling": {"electrons": 2.682, "holes": 0.544}}, "calculated_alignment": "straddling (type I)", "layers": [{"material": "KNbO₃", "is_an_ordered_model_of_an_alloy": false, "strains_along_the_cell_vectors_in_the_plane_percent": [1.65, 1.65], "principal_strains_in_the_plane_percent": [1.65, 1.65], "strain_along_the_growth_percent": -0.6, "mean_bonds_A": {"Nb–O": 2.016}, "mean_B_O_B_angles_degrees": {"in the plane": 180.0, "across the plane": 180.0}, "electronic_permittivity_r2scan": 5.83, "share_of_exact_exchange": 0.172, "orbitals_of_the_edges_r2scan": {"valence": {"O 2p": 1.0}, "conduction": {"Nb 4d": 1.0}}, "gap_eV": {"r²SCAN": 1.844, "HSE06": 2.713, "dielectric-dependent hybrid": 2.808, "that hybrid with spin–orbit coupling": 2.772}, "structure_before_relaxing_A": {"symbols": ["O", "O", "O", "O", "O", "O", "O", "O", "O", "O", "O", "O", "Nb", "Nb", "Nb", "Nb", "K", "K", "K", "K"], "cell": [[5.745, 0.0, 0.0], [0.0, 5.745, 0.0], [0.0, 0.0, 7.914122]], "positions": [[1.292625, 1.579875, -0.197881], [4.165125, 1.292625, 0.197881], [1.579875, 4.452375, -0.197881], [4.452375, 4.165125, 0.197881], [0.287209, 0.0, 1.978531], [2.585291, 2.8725, 1.978531], [1.292625, 1.579875, 4.154942], [4.165125, 1.292625, 3.75918], [1.579875, 4.452375, 4.154942], [4.452375, 4.165125, 3.75918], [-0.287209, 0.0, 5.935592], [3.159709, 2.8725, 5.935592], [0.0, 0.0, 0.0], [2.8725, 2.8725, 0.0], [0.0, 0.0, 3.957061], [2.8725, 2.8725, 3.957061], [2.8725, 0.0, 1.978531], [0.0, 2.8725, 1.978531], [2.8725, 0.0, 5.935592], [0.0, 2.8725, 5.935592]]}, "structure_after_relaxing_A": {"symbols": ["O", "O", "O", "O", "O", "O", "O", "O", "O", "O", "O", "O", "Nb", "Nb", "Nb", "Nb", "K", "K", "K", "K"], "cell": [[5.745, 0.0, 0.0], [0.0, 5.745, 0.0], [0.0, 0.0, 7.944295]], "positions": [[1.436231, 1.436243, 7.944019], [4.308731, 1.436257, 0.000275], [1.436269, 4.308743, 7.944019], [4.308769, 4.308757, 0.000275], [0.000406, -5e-06, 1.986074], [2.872094, 2.872495, 1.986074], [1.436231, 1.436243, 3.972423], [4.308731, 1.436257, 3.971872], [1.436269, 4.308743, 3.972423], [4.308769, 4.308757, 3.971872], [5.744594, 5e-06, 5.958221], [2.872906, 2.872505, 5.958221], [0.0, 0.0, -0.0], [2.8725, 2.8725, -0.0], [0.0, 0.0, 3.972147], [2.8725, 2.8725, 3.972147], [2.872484, 0.0, 1.986074], [1.6e-05, 2.8725, 1.986074], [2.872516, -0.0, 5.958221], [-1.6e-05, 2.8725, 5.958221]]}}, {"material": "Ba₀.₅Sr₀.₅HfO₃", "is_an_ordered_model_of_an_alloy": true, "strains_along_the_cell_vectors_in_the_plane_percent": [-1.69, -1.69], "principal_strains_in_the_plane_percent": [-1.69, -1.69], "strain_along_the_growth_percent": 1.64, "mean_bonds_A": {"Hf–O": 2.073}, "mean_B_O_B_angles_degrees": {"in the plane": 160.8, "across the plane": 180.0}, "electronic_permittivity_r2scan": 4.23, "share_of_exact_exchange": 0.236, "orbitals_of_the_edges_r2scan": {"valence": {"O 2p": 0.995}, "conduction": {"O 2p": 0.02, "Hf 5d": 0.979}}, "gap_eV": {"r²SCAN": 4.496, "HSE06": 5.497, "dielectric-dependent hybrid": 6.126, "that hybrid with spin–orbit coupling": 5.998}, "structure_before_relaxing_A": {"symbols": ["O", "O", "O", "O", "O", "O", "O", "O", "O", "O", "O", "O", "Hf", "Hf", "Hf", "Hf", "Ba", "Sr", "Ba", "Sr"], "cell": [[5.745, 0.0, 0.0], [0.0, 5.745, 0.0], [0.0, 0.0, 8.349153]], "positions": [[1.292625, 1.579875, -0.208746], [4.165125, 1.292625, 0.208746], [1.579875, 4.452375, -0.208746], [4.452375, 4.165125, 0.208746], [0.287227, 0.0, 2.087288], [2.585273, 2.8725, 2.087288], [1.579875, 1.292625, 4.383322], [4.452375, 1.579875, 3.965831], [1.292625, 4.165125, 4.383322], [4.165125, 4.452375, 3.965831], [-0.287227, 0.0, 6.261865], [3.159727, 2.8725, 6.261865], [0.0, 0.0, 0.0], [2.8725, 2.8725, 0.0], [0.0, 0.0, 4.174576], [2.8725, 2.8725, 4.174576], [2.8725, 0.0, 2.087288], [0.0, 2.8725, 2.087288], [2.8725, 0.0, 6.261865], [0.0, 2.8725, 6.261865]]}, "structure_after_relaxing_A": {"symbols": ["O", "O", "O", "O", "O", "O", "O", "O", "O", "O", "O", "O", "Hf", "Hf", "Hf", "Hf", "Ba", "Sr", "Ba", "Sr"], "cell": [[5.745, 0.0, 0.0], [0.0, 5.745, 0.0], [0.0, 5.5e-05, 8.399533]], "positions": [[1.173786, 1.698769, 8.399779], [4.085137, 1.212637, -0.000194], [1.659863, 4.532418, 8.399728], [4.571214, 4.046286, -0.000245], [-0.00027, 1.4e-05, 2.099883], [2.872918, 2.872514, 2.099883], [1.659863, 1.212664, 4.199572], [4.571214, 1.698741, 4.200012], [1.173786, 4.046314, 4.199521], [4.085137, 4.532391, 4.199961], [5.74527, 4.1e-05, 6.29965], [2.872082, 2.872541, 6.29965], [0.0, 0.0, 0.0], [2.8725, 2.8725, 0.0], [0.0, 2.7e-05, 4.199767], [2.8725, 2.872527, 4.199767], [2.872504, 1.4e-05, 2.099883], [-0.000119, 2.872514, 2.099883], [2.872496, 4.1e-05, 6.29965], [0.000119, 2.872541, 6.29965]]}}], "superlattice": {"thicknesses_A": {"Ba₀.₅Sr₀.₅HfO₃": 23.1, "KNbO₃": 25.8}, "atoms_held": [1, 3, 6, 8, 11, 14, 17, 20, 23, 26, 29, 31, 34, 36, 39, 42, 45, 48, 51, 53, 56, 59, 63, 66, 70, 73, 76, 79, 82, 85, 89, 92, 95, 98, 102, 105, 108, 111, 115, 118], "structure_before_relaxing_A": {"symbols": ["O", "O", "O", "O", "O", "O", "O", "O", "O", "O", "O", "O", "O", "O", "O", "O", "O", "O", "O", "O", "O", "O", "O", "O", "O", "O", "O", "O", "O", "O", "O", "O", "O", "Hf", "Hf", "Hf", "Hf", "Hf", "Hf", "Hf", "Hf", "Hf", "Hf", "Hf", "Ba", "Ba", "Ba", "Sr", "Sr", "Sr", "Ba", "Ba", "Sr", "Sr", "Sr", "O", "O", "O", "O", "O", "O", "O", "O", "O", "O", "O", "O", "O", "O", "O", "O", "O", "O", "O", "O", "O", "O", "O", "O", "O", "O", "O", "O", "O", "O", "O", "O", "O", "O", "O", "O", "O", "O", "O", "Nb", "Nb", "Nb", "Nb", "Nb", "Nb", "Nb", "Nb", "Nb", "Nb", "Nb", "Nb", "Nb", "K", "K", "K", "K", "K", "K", "K", "K", "K", "K", "K", "K", "K"], "cell": [[5.745, 0.0, 0.0], [0.0, 5.745, 0.0], [0.0, 0.000151, 48.917675]], "positions": [[1.173786, 1.698714, 0.000246], [1.173786, 1.698769, 8.399779], [1.173786, 1.698824, 16.799312], [4.085137, 1.212692, 8.399339], [4.085137, 1.212747, 16.798872], [1.659863, 4.532363, 0.000195], [1.659863, 4.532418, 8.399728], [1.659863, 4.532473, 16.799261], [4.571214, 4.046341, 8.399288], [4.571214, 4.046396, 16.798821], [5.74473, 1.4e-05, 2.099883], [5.74473, 6.9e-05, 10.499416], [5.74473, 0.000124, 18.898949], [2.872918, 2.872514, 2.099883], [2.872918, 2.872569, 10.499416], [2.872918, 2.872624, 18.898949], [1.659863, 1.212664, 4.199572], [1.659863, 1.212719, 12.599105], [1.659863, 1.212774, 20.998638], [4.571214, 1.698741, 4.200012], [4.571214, 1.698796, 12.599545], [4.571214, 1.698851, 20.999078], [1.173786, 4.046314, 4.199521], [1.173786, 4.046369, 12.599054], [1.173786, 4.046424, 20.998587], [4.085137, 4.532391, 4.199961], [4.085137, 4.532446, 12.599494], [4.085137, 4.532501, 20.999027], [0.00027, 4.1e-05, 6.29965], [0.00027, 9.6e-05, 14.699183], [2.872082, 2.872541, 6.29965], [2.872082, 2.872596, 14.699183], [2.872082, 2.872651, 23.098716], [0.0, 0.0, -0.0], [0.0, 5.5e-05, 8.399533], [0.0, 0.00011, 16.799066], [2.8725, 2.872555, 8.399533], [2.8725, 2.87261, 16.799066], [0.0, 2.7e-05, 4.199767], [0.0, 8.2e-05, 12.5993], [0.0, 0.000137, 20.998833], [2.8725, 2.872527, 4.199767], [2.8725, 2.872582, 12.5993], [2.8725, 2.872637, 20.998833], [2.872504, 1.4e-05, 2.099883], [2.872504, 6.9e-05, 10.499416], [2.872504, 0.000124, 18.898949], [5.744881, 2.872514, 2.099883], [5.744881, 2.872569, 10.499416], [5.744881, 2.872624, 18.898949], [2.872496, 4.1e-05, 6.29965], [2.872496, 9.6e-05, 14.699183], [0.000119, 2.872541, 6.29965], [0.000119, 2.872596, 14.699183], [0.000119, 2.872651, 23.098716], [1.436231, 1.436394, 25.084514], [1.436231, 1.436394, 33.028809], [1.436231, 1.436394, 40.973104], [4.308731, 1.436408, 25.085065], [4.308731, 1.436408, 33.02936], [4.308731, 1.436408, 40.973655], [4.308731, 1.436257, 0.000275], [1.436269, 4.308894, 25.084514], [1.436269, 4.308894, 33.028809], [1.436269, 4.308894, 40.973104], [4.308769, 4.308908, 25.085065], [4.308769, 4.308908, 33.02936], [4.308769, 4.308908, 40.973655], [4.308769, 4.308757, 0.000275], [0.000406, 0.000146, 27.070864], [0.000406, 0.000146, 35.015159], [0.000406, 0.000146, 42.959454], [2.872094, 2.872646, 27.070864], [2.872094, 2.872646, 35.015159], [2.872094, 2.872646, 42.959454], [1.436231, 1.436394, 29.057213], [1.436231, 1.436394, 37.001508], [1.436231, 1.436394, 44.945803], [4.308731, 1.436408, 29.056662], [4.308731, 1.436408, 37.000957], [4.308731, 1.436408, 44.945252], [1.436269, 4.308894, 29.057213], [1.436269, 4.308894, 37.001508], [1.436269, 4.308894, 44.945803], [4.308769, 4.308908, 29.056662], [4.308769, 4.308908, 37.000957], [4.308769, 4.308908, 44.945252], [5.744594, 0.000156, 23.098716], [5.744594, 0.000156, 31.043011], [5.744594, 0.000156, 38.987306], [5.744594, 0.000156, 46.931601], [2.872906, 2.872656, 31.043011], [2.872906, 2.872656, 38.987306], [2.872906, 2.872656, 46.931601], [0.0, 0.000151, 25.08479], [0.0, 0.000151, 33.029085], [0.0, 0.000151, 40.97338], [2.8725, 2.872651, 25.08479], [2.8725, 2.872651, 33.029085], [2.8725, 2.872651, 40.97338], [2.8725, 2.8725, 0.0], [0.0, 0.000151, 29.056937], [0.0, 0.000151, 37.001232], [0.0, 0.000151, 44.945527], [2.8725, 2.872651, 29.056937], [2.8725, 2.872651, 37.001232], [2.8725, 2.872651, 44.945527], [2.872484, 0.000151, 27.070864], [2.872484, 0.000151, 35.015159], [2.872484, 0.000151, 42.959454], [1.6e-05, 2.872651, 27.070864], [1.6e-05, 2.872651, 35.015159], [1.6e-05, 2.872651, 42.959454], [2.872516, 0.000151, 23.098716], [2.872516, 0.000151, 31.043011], [2.872516, 0.000151, 38.987306], [2.872516, 0.000151, 46.931601], [5.744984, 2.872651, 31.043011], [5.744984, 2.872651, 38.987306], [5.744984, 2.872651, 46.931601]]}, "structure_after_relaxing_A": {"symbols": ["O", "O", "O", "O", "O", "O", "O", "O", "O", "O", "O", "O", "O", "O", "O", "O", "O", "O", "O", "O", "O", "O", "O", "O", "O", "O", "O", "O", "O", "O", "O", "O", "O", "Hf", "Hf", "Hf", "Hf", "Hf", "Hf", "Hf", "Hf", "Hf", "Hf", "Hf", "Ba", "Ba", "Ba", "Sr", "Sr", "Sr", "Ba", "Ba", "Sr", "Sr", "Sr", "O", "O", "O", "O", "O", "O", "O", "O", "O", "O", "O", "O", "O", "O", "O", "O", "O", "O", "O", "O", "O", "O", "O", "O", "O", "O", "O", "O", "O", "O", "O", "O", "O", "O", "O", "O", "O", "O", "O", "Nb", "Nb", "Nb", "Nb", "Nb", "Nb", "Nb", "Nb", "Nb", "Nb", "Nb", "Nb", "Nb", "K", "K", "K", "K", "K", "K", "K", "K", "K", "K", "K", "K", "K"], "cell": [[5.745, 0.0, 0.0], [0.0, 5.745, 0.0], [0.0, 0.000151, 48.917675]], "positions": [[1.437321, 1.509062, 0.14139], [1.173786, 1.698769, 8.399779], [1.171435, 1.703743, 16.793696], [4.085137, 1.212692, 8.399339], [4.078939, 1.20622, 16.798297], [1.493495, 4.293701, 0.132703], [1.659863, 4.532418, 8.399728], [1.664024, 4.53617, 16.819312], [4.571214, 4.046341, 8.399288], [4.575444, 4.044586, 16.803634], [5.749258, -0.001165, 2.118895], [5.74473, 6.9e-05, 10.499416], [5.739988, 0.030947, 18.904412], [2.868582, 2.874336, 2.089711], [2.872918, 2.872569, 10.499416], [2.885206, 2.855428, 18.905473], [1.660843, 1.215055, 4.204908], [1.659863, 1.212719, 12.599105], [1.608117, 1.272683, 21.008504], [4.570579, 1.698085, 4.195403], [4.571214, 1.698796, 12.599545], [4.5609, 1.685619, 21.030966], [1.177627, 4.046763, 4.201744], [1.173786, 4.046369, 12.599054], [1.203255, 4.072579, 20.967279], [4.088052, 4.529602, 4.204502], [4.085137, 4.532446, 12.599494], [4.141187, 4.484405, 20.979892], [0.000191, 0.001946, 6.302825], [0.00027, 9.6e-05, 14.699183], [2.874881, 2.871963, 6.297168], [2.872082, 2.872596, 14.699183], [2.792609, 2.890361, 23.130593], [0.011518, -0.000944, 0.037576], [0.0, 5.5e-05, 8.399533], [0.000163, 0.002542, 16.802209], [2.8725, 2.872555, 8.399533], [2.874974, 2.871386, 16.802343], [0.00198, -0.000277, 4.207261], [0.0, 8.2e-05, 12.5993], [0.007522, -0.000286, 20.987992], [2.87397, 2.87236, 4.202603], [2.8725, 2.872582, 12.5993], [2.889908, 2.874135, 20.988913], [2.877428, 2e-06, 2.090662], [2.872504, 6.9e-05, 10.499416], [2.872623, -0.00058, 18.932361], [5.751283, 2.871775, 2.092836], [5.744881, 2.872569, 10.499416], [5.751935, 2.866726, 18.916768], [2.873133, -0.000527, 6.300796], [2.872496, 9.6e-05, 14.699183], [-0.000116, 2.871596, 6.299848], [0.000119, 2.872596, 14.699183], [0.10878, 2.859886, 22.992719], [1.374142, 1.452344, 25.042689], [1.436231, 1.436394, 33.028809], [1.480106, 1.455793, 40.976555], [4.293924, 1.461656, 25.027326], [4.308731, 1.436408, 33.02936], [4.347784, 1.421197, 40.975376], [4.26488, 1.457748, 0.14235], [1.39502, 4.307983, 25.066189], [1.436269, 4.308894, 33.028809], [1.480079, 4.289364, 40.976551], [4.31109, 4.266454, 25.041774], [4.308769, 4.308908, 33.02936], [4.347936, 4.32389, 40.975368], [4.319487, 4.234015, 0.14662], [-0.001124, 0.003944, 27.063622], [0.000406, 0.000146, 35.015159], [0.001532, 0.000143, 42.954178], [2.878938, 2.866351, 27.059901], [2.872094, 2.872646, 35.015159], [2.878836, 2.872635, 42.968314], [1.472549, 1.454439, 29.05147], [1.436231, 1.436394, 37.001508], [1.415993, 1.421655, 44.952077], [4.343323, 1.41614, 29.054981], [4.308731, 1.436408, 37.000957], [4.276335, 1.460923, 44.949803], [1.472392, 4.288323, 29.048267], [1.436269, 4.308894, 37.001508], [1.414817, 4.322744, 44.952177], [4.343065, 4.328011, 29.05132], [4.308769, 4.308908, 37.000957], [4.275296, 4.285069, 44.950366], [5.735283, -0.025194, 23.12701], [5.766655, -0.001246, 31.041374], [5.744594, 0.000156, 38.987306], [5.710661, 0.000941, 46.892436], [2.892325, 2.872972, 31.040589], [2.872906, 2.872656, 38.987306], [2.864423, 2.872074, 46.972935], [0.157608, -0.004882, 25.05919], [0.0, 0.000151, 33.029085], [-0.165967, 0.000133, 40.986697], [3.031608, 2.871599, 25.059286], [2.8725, 2.872651, 33.029085], [2.711025, 2.872605, 40.968538], [2.883339, 2.871534, 0.015498], [-0.172641, -0.000415, 29.050265], [0.0, 0.000151, 37.001232], [0.182434, 6.6e-05, 44.966953], [2.700945, 2.871306, 29.05079], [2.8725, 2.872651, 37.001232], [3.045564, 2.872305, 44.931715], [2.867799, -0.000799, 27.063341], [2.872484, 0.000151, 35.015159], [2.87697, 6e-06, 42.961064], [-0.006668, 2.870085, 27.078235], [1.6e-05, 2.872651, 35.015159], [0.00799, 2.872645, 42.961304], [2.928211, 0.005616, 23.046372], [2.829149, -0.000591, 31.0606], [2.872516, 0.000151, 38.987306], [2.931589, -0.001452, 46.940985], [5.702092, 2.872494, 31.061128], [5.744984, 2.872651, 38.987306], [5.797159, 2.873339, 46.946418]]}}, "run_times": ["r²SCAN relaxation of a strained layer in the DFT code, 4 runs (20 atoms): 19 to 126 s each on 16 vCPUs (AMD EPYC, Intel Xeon).", "r²SCAN bands and permittivity of a strained layer in the DFT code, 2 runs (20 atoms): 46 to 179 s each on 16 vCPUs (AMD EPYC).", "r²SCAN, HSE06, dielectric-dependent hybrid and spin–orbit levels of a strained layer in the DFT code, 2 runs (20 atoms): 90 to 282 s each on 16 vCPUs (AMD EPYC, Intel Xeon).", "r²SCAN relaxation of the superlattice (120 atoms): 1,036 s on 16 vCPUs (Intel Xeon)."]}